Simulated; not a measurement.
{"formula": "ScZrCo10", "space_group": "Pmmm", "property": "electric field gradients and quadrupole couplings", "method": {"name": "r²SCAN", "program": "dft", "known_error": "In our tests on 74 crystals, none a known magnet or with a U, 83 quadrupole couplings lay typically 10% from the measured ones, but small ones can be far off, and in four salts with nearly degenerate d orbitals Fe's Mössbauer splittings were mostly 1.6 to 3 times too large."}, "notes": ["The gradients are for atoms at rest. Vzz is the tensor's principal value of largest size. A coupling is the size of eQVzz/h, for the isotope's tabulated quadrupole moment Q (Stone, IAEA, INDC(NDS)-0833, 2021). A site's number counts its element's sites in the structure's order.", "The gradients are those of the magnetic state, whose order, uneven filling of the orbitals or slight distortion can give a site a gradient or an asymmetry that the structure's symmetry forbids. Where it makes a site's atoms differ, the largest is given. An NQR line leaves out the hyperfine field of that order, which would split it.", "The remaining notes are on the crystal's structure and ground state.", "r²SCAN puts the magnetic metals Cr, Fe and Co too low in energy beside many of their compounds, so one that has been made can seem unstable, most of all where that element is among its competing phases.", "r²SCAN can give a metal moments that are too large, or that the real one lacks, and can choose the wrong order."], "caution": "Some of these results are doubtful; see the notes after them.", "structure": {"cell": {"a": 3.947, "b": 4.778, "c": 8.233}, "sites": [["Sc", "1a", 0, 0, 0], ["Zr", "1g", 0, 0.5, 0.5], ["Co", "1d", 0.5, 0, 0.5], ["Co", "1f", 0.5, 0.5, 0], ["Co", "2q", 0, 0, 0.3328], ["Co", "2r", 0, 0.5, 0.162], ["Co", "4v", 0.5, 0.2495, 0.2501]], "relaxed_in": "r²SCAN", "starting_structure": "a calculated one from the Alexandria database"}, "values": {"sites": {"Sc": {"Vzz_1e21_V_per_m2": 4.55, "asymmetry": 0.13, "Vzz_axis": "along a", "isotope": "45Sc", "quadrupole_coupling_size_MHz": 24.2, "highest_NQR_line_MHz": 5.18}, "Zr": {"Vzz_1e21_V_per_m2": 10.6, "asymmetry": 0.03, "isotope": "91Zr", "quadrupole_coupling_size_MHz": 45.3, "highest_NQR_line_MHz": 13.6}, "Co1": {"Vzz_1e21_V_per_m2": 7.08, "asymmetry": 0.77, "isotope": "59Co", "quadrupole_coupling_size_MHz": 71.9, "highest_NQR_line_MHz": 14.4}, "Co2": {"Vzz_1e21_V_per_m2": 7.16, "asymmetry": 0.59, "isotope": "59Co", "quadrupole_coupling_size_MHz": 72.7, "highest_NQR_line_MHz": 15.0}, "Co3": {"Vzz_1e21_V_per_m2": 0.7, "asymmetry": 0.98, "isotope": "59Co", "quadrupole_coupling_size_MHz": 7.11, "highest_NQR_line_MHz": 1.37}, "Co4": {"Vzz_1e21_V_per_m2": -2.95, "asymmetry": 0.33, "isotope": "59Co", "quadrupole_coupling_size_MHz": 30.0, "highest_NQR_line_MHz": 6.35}, "Co5": {"Vzz_1e21_V_per_m2": 6.74, "asymmetry": 0.69, "isotope": "59Co", "quadrupole_coupling_size_MHz": 68.4, "highest_NQR_line_MHz": 13.9}}}, "ground_state": {"method": "r²SCAN", "program": "dft", "energy_above_hull_meV_per_atom": 59, "magnetic_order": "ferromagnetic"}, "notes_on_the_results": {"notes": ["At Zr, Co1, Co2, Co3, Co4 and Co5, a coarser mesh of k-points may change the gradient by up to a quarter, or by 0.04 × 10²¹ V/m² where it is small.", "Where the asymmetry is near 1, Vzz's sign and axis say little."]}, "run_times": {"this_property": ["r²SCAN single point with electric field gradients, 2 runs (12 atoms, spin-polarised): 81 s (576 k-points) and 3.1 min (1,200 k-points) on 16 vCPUs (Intel Xeon)."]}}